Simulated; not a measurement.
{"formula": "BaHo2ZnO5", "space_group": "Pnma", "property": "infrared spectrum", "method": {"name": "r²SCAN, from the harmonic vibrations at Γ and the Born charges", "program": "our DFT code", "known_error": "In our tests of r²SCAN on 200 measured infrared and Raman lines of 41 crystals, half of the frequencies were within 1.6% and nine in ten within 7%, soft ones worst, but no intensity was compared with a measurement; none of those tests used our PAW files with 4f in the core."}, "notes": ["By symmetry, the optical modes are 16Ag + 11B1g + 16B2g + 11B3g, seen in Raman spectra alone; 15B1u + 10B2u + 15B3u, seen in infrared spectra alone; and 11Au, seen in neither.", "Only a few kinds of bond are examined in naming a mode's motion, so it may also stretch others.", "The lines are at their harmonic, transverse frequencies. Stability away from Γ wasn't calculated. Intensities are areas, averaged over directions and for a mole of the formula as it's written. A relative one has the largest as 100, and is null where symmetry forbids the line. Brackets give the direction of the field that is absorbed. Only the main shares of the kinetic energy are given.", "The remaining notes are on the crystal's structure and ground state.", "Ho is calculated as trivalent, with its 4f electrons held in the core, so their moment and levels are left out. Its PAW file is pslibrary's, regenerated with an added f projector that was set by agreement with VASP.", "The gap in r²SCAN is usually too narrow, but the 4f levels that are left out, above all Pr's and Tb's, can really lie inside a wide gap, and make the real one narrower still."], "caution": "Some of these results are doubtful; see the notes after them.", "structure": {"cell": {"a": 12.267, "b": 5.682, "c": 7.028}, "sites": [["Ba", "4c", 0.1005, 0.25, 0.0775], ["Ho", "4c", 0.2079, 0.25, 0.6205], ["Ho", "4c", 0.4255, 0.25, 0.9006], ["Zn", "4c", 0.3492, 0.25, 0.309], ["O", "4c", 0.3988, 0.25, 0.5758], ["O", "8d", 0.0658, 0.5021, 0.6651], ["O", "8d", 0.2247, 0.0008, 0.3594]], "relaxed_in": "r²SCAN", "starting_structure": "a measured one from the Crystallography Open Database"}, "values": {"infrared_active_lines": 40, "strongest_line_cm-1": 296, "its_intensity_km_per_mol": 1241, "total_intensity_km_per_mol": 6561, "highest_polar_longitudinal_frequency_cm-1": 608, "lines": [{"frequency_cm-1": 55, "symmetry": "B3g", "relative_intensity": null, "raman_active": true, "kinetic_energy": "Ho 53%, Ba 21%, O 18%"}, {"frequency_cm-1": 61, "symmetry": "Au", "relative_intensity": null, "raman_active": false, "kinetic_energy": "Ho 62%, Ba 18%"}, {"frequency_cm-1": 62, "symmetry": "Ag", "relative_intensity": null, "raman_active": true, "kinetic_energy": "Ba 52%, Ho 38%"}, {"frequency_cm-1": 73, "symmetry": "B3u (∥ a)", "relative_intensity": 0, "raman_active": false, "kinetic_energy": "Ba 71%, Ho 25%"}, {"frequency_cm-1": 77, "symmetry": "B2g", "relative_intensity": null, "raman_active": true, "kinetic_energy": "Ba 87%"}, {"frequency_cm-1": 86, "symmetry": "Au", "relative_intensity": null, "raman_active": false, "kinetic_energy": "Ba 69%, Ho 26%"}, {"frequency_cm-1": 90, "symmetry": "B3u (∥ a)", "relative_intensity": 2, "raman_active": false, "kinetic_energy": "Ba 65%, Ho 31%"}, {"frequency_cm-1": 93, "symmetry": "Ag", "relative_intensity": null, "raman_active": true, "kinetic_energy": "Ba 79%, Zn 18%"}, {"frequency_cm-1": 97, "symmetry": "B1u (∥ c)", "relative_intensity": 1, "raman_active": false, "kinetic_energy": "Ba 78%, Ho 17%"}, {"frequency_cm-1": 97, "symmetry": "B1g", "relative_intensity": null, "raman_active": true, "kinetic_energy": "Ho 57%, Zn 29%"}, {"frequency_cm-1": 99, "symmetry": "B1u (∥ c)", "relative_intensity": 6, "raman_active": false, "kinetic_energy": "Ba 75%, Ho 15%"}, {"frequency_cm-1": 100, "symmetry": "B1g", "relative_intensity": null, "raman_active": true, "kinetic_energy": "Ba 77%"}, {"frequency_cm-1": 101, "symmetry": "B2u (∥ b)", "relative_intensity": 7, "raman_active": false, "kinetic_energy": "Ba 63%, Ho 18%, O 17%"}, {"frequency_cm-1": 105, "symmetry": "Ag", "relative_intensity": null, "raman_active": true, "kinetic_energy": "Ho 45%, Ba 43%"}, {"frequency_cm-1": 108, "symmetry": "B2g", "relative_intensity": null, "raman_active": true, "kinetic_energy": "Ba 77%, Ho 17%"}, {"frequency_cm-1": 113, "symmetry": "B3u (∥ a)", "relative_intensity": 0, "raman_active": false, "kinetic_energy": "Ho 69%"}, {"frequency_cm-1": 115, "symmetry": "Ag", "relative_intensity": null, "raman_active": true, "kinetic_energy": "Ho 91%"}, {"frequency_cm-1": 116, "symmetry": "B3g", "relative_intensity": null, "raman_active": true, "kinetic_energy": "Ba 69%, Ho 16%"}, {"frequency_cm-1": 118, "symmetry": "B1g", "relative_intensity": null, "raman_active": true, "kinetic_energy": "O 50%, Ho 29%"}, {"frequency_cm-1": 121, "symmetry": "Au", "relative_intensity": null, "raman_active": false, "kinetic_energy": "O 46%, Zn 28%, Ho 20%"}, {"frequency_cm-1": 122, "symmetry": "B2u (∥ b)", "relative_intensity": 0, "raman_active": false, "kinetic_energy": "Ho 48%, O 38%"}, {"frequency_cm-1": 123, "symmetry": "B2g", "relative_intensity": null, "raman_active": true, "kinetic_energy": "Ho 75%"}, {"frequency_cm-1": 133, "symmetry": "B2g", "relative_intensity": null, "raman_active": true, "kinetic_energy": "Ho 88%"}, {"frequency_cm-1": 135, "symmetry": "B2g", "relative_intensity": null, "raman_active": true, "kinetic_energy": "Ho 77%"}, {"frequency_cm-1": 136, "symmetry": "B1u (∥ c)", "relative_intensity": 0, "raman_active": false, "kinetic_energy": "Ho 88%"}, {"frequency_cm-1": 139, "symmetry": "Ag", "relative_intensity": null, "raman_active": true, "kinetic_energy": "Ho 88%"}, {"frequency_cm-1": 140, "symmetry": "B3g", "relative_intensity": null, "raman_active": true, "kinetic_energy": "O 83%", "motion": "turns ZnO₅ groups"}, {"frequency_cm-1": 142, "symmetry": "B2u (∥ b)", "relative_intensity": 0, "raman_active": false, "kinetic_energy": "O 50%, Ho 49%"}, {"frequency_cm-1": 142, "symmetry": "B1u (∥ c)", "relative_intensity": 0, "raman_active": false, "kinetic_energy": "Ho 84%"}, {"frequency_cm-1": 148, "symmetry": "Au", "relative_intensity": null, "raman_active": false, "kinetic_energy": "O 48%, Ho 47%"}, {"frequency_cm-1": 153, "symmetry": "B1u (∥ c)", "relative_intensity": 4, "raman_active": false, "kinetic_energy": "Ho 80%, Zn 16%"}, {"frequency_cm-1": 155, "symmetry": "B3u (∥ a)", "relative_intensity": 6, "raman_active": false, "kinetic_energy": "Ho 44%, Ba 26%, Zn 22%"}, {"frequency_cm-1": 157, "symmetry": "B3g", "relative_intensity": null, "raman_active": true, "kinetic_energy": "Ho 75%, Zn 20%"}, {"frequency_cm-1": 160, "symmetry": "B2g", "relative_intensity": null, "raman_active": true, "kinetic_energy": "Zn 52%, Ho 39%"}, {"frequency_cm-1": 161, "symmetry": "B1g", "relative_intensity": null, "raman_active": true, "kinetic_energy": "Ho 48%, O 43%"}, {"frequency_cm-1": 173, "symmetry": "B3u (∥ a)", "relative_intensity": 0, "raman_active": false, "kinetic_energy": "Ho 68%, Zn 27%"}, {"frequency_cm-1": 174, "symmetry": "B1u (∥ c)", "relative_intensity": 2, "raman_active": false, "kinetic_energy": "Zn 79%", "motion": "shifts ZnO₅ groups"}, {"frequency_cm-1": 175, "symmetry": "Ag", "relative_intensity": null, "raman_active": true, "kinetic_energy": "Ho 76%, Zn 21%"}, {"frequency_cm-1": 183, "symmetry": "B3g", "relative_intensity": null, "raman_active": true, "kinetic_energy": "Zn 57%, Ho 25%, O 15%"}, {"frequency_cm-1": 183, "symmetry": "B2u (∥ b)", "relative_intensity": 3, "raman_active": false, "kinetic_energy": "Zn 73%, Ho 18%"}, {"frequency_cm-1": 190, "symmetry": "B3u (∥ a)", "relative_intensity": 10, "raman_active": false, "kinetic_energy": "Ho 53%, Zn 31%"}, {"frequency_cm-1": 191, "symmetry": "B2g", "relative_intensity": null, "raman_active": true, "kinetic_energy": "Ho 57%, Zn 32%"}, {"frequency_cm-1": 191, "symmetry": "Ag", "relative_intensity": null, "raman_active": true, "kinetic_energy": "Zn 57%, Ho 20%, Ba 17%"}, {"frequency_cm-1": 194, "symmetry": "B3g", "relative_intensity": null, "raman_active": true, "kinetic_energy": "O 86%"}, {"frequency_cm-1": 205, "symmetry": "B1g", "relative_intensity": null, "raman_active": true, "kinetic_energy": "O 47%, Ho 24%, Zn 23%"}, {"frequency_cm-1": 206, "symmetry": "Au", "relative_intensity": null, "raman_active": false, "kinetic_energy": "Zn 37%, O 33%, Ho 27%"}, {"frequency_cm-1": 222, "symmetry": "B2u (∥ b)", "relative_intensity": 56, "raman_active": false, "kinetic_energy": "O 90%"}, {"frequency_cm-1": 226, "symmetry": "Au", "relative_intensity": null, "raman_active": false, "kinetic_energy": "O 91%", "motion": "stretches Ho–O"}, {"frequency_cm-1": 239, "symmetry": "B2g", "relative_intensity": null, "raman_active": true, "kinetic_energy": "Zn 71%, Ho 21%"}, {"frequency_cm-1": 241, "symmetry": "B3u (∥ a)", "relative_intensity": 0, "raman_active": false, "kinetic_energy": "Zn 57%, Ho 28%"}, {"frequency_cm-1": 248, "symmetry": "Ag", "relative_intensity": null, "raman_active": true, "kinetic_energy": "Zn 59%, Ho 32%"}, {"frequency_cm-1": 254, "symmetry": "B1u (∥ c)", "relative_intensity": 3, "raman_active": false, "kinetic_energy": "Zn 55%, Ho 35%"}, {"frequency_cm-1": 262, "symmetry": "B1g", "relative_intensity": null, "raman_active": true, "kinetic_energy": "O 63%, Ho 18%, Zn 17%"}, {"frequency_cm-1": 269, "symmetry": "Au", "relative_intensity": null, "raman_active": false, "kinetic_energy": "O 80%", "motion": "bends ZnO₅ groups"}, {"frequency_cm-1": 270, "symmetry": "B2g", "relative_intensity": null, "raman_active": true, "kinetic_energy": "O 92%", "motion": "turns ZnO₅ groups"}, {"frequency_cm-1": 274, "symmetry": "B1u (∥ c)", "relative_intensity": 30, "raman_active": false, "kinetic_energy": "O 90%", "motion": "bends ZnO₅ groups"}, {"frequency_cm-1": 274, "symmetry": "Ag", "relative_intensity": null, "raman_active": true, "kinetic_energy": "O 89%", "motion": "bends ZnO₅ groups"}, {"frequency_cm-1": 277, "symmetry": "B3u (∥ a)", "relative_intensity": 86, "raman_active": false, "kinetic_energy": "O 79%", "motion": "stretches Ho–O"}, {"frequency_cm-1": 277, "symmetry": "B2u (∥ b)", "relative_intensity": 37, "raman_active": false, "kinetic_energy": "O 96%", "motion": "bends ZnO₅ groups"}, {"frequency_cm-1": 280, "symmetry": "B2u (∥ b)", "relative_intensity": 18, "raman_active": false, "kinetic_energy": "O 94%", "motion": "stretches Ho–O"}, {"frequency_cm-1": 286, "symmetry": "B3g", "relative_intensity": null, "raman_active": true, "kinetic_energy": "O 94%", "motion": "stretches Ho–O"}, {"frequency_cm-1": 290, "symmetry": "Ag", "relative_intensity": null, "raman_active": true, "kinetic_energy": "O 93%", "motion": "stretches Ho–O"}, {"frequency_cm-1": 296, "symmetry": "B1u (∥ c)", "relative_intensity": 100, "raman_active": false, "kinetic_energy": "O 80%", "motion": "bends ZnO₅ groups"}, {"frequency_cm-1": 296, "symmetry": "B1g", "relative_intensity": null, "raman_active": true, "kinetic_energy": "O 93%", "motion": "stretches Ho–O"}, {"frequency_cm-1": 304, "symmetry": "Au", "relative_intensity": null, "raman_active": false, "kinetic_energy": "O 93%", "motion": "stretches Ho–O"}, {"frequency_cm-1": 309, "symmetry": "B3g", "relative_intensity": null, "raman_active": true, "kinetic_energy": "O 89%", "motion": "bends ZnO₅ groups"}, {"frequency_cm-1": 315, "symmetry": "B1g", "relative_intensity": null, "raman_active": true, "kinetic_energy": "O 93%", "motion": "bends ZnO₅ groups"}, {"frequency_cm-1": 322, "symmetry": "B3u (∥ a)", "relative_intensity": 55, "raman_active": false, "kinetic_energy": "O 86%", "motion": "stretches Ho–O"}, {"frequency_cm-1": 346, "symmetry": "B3u (∥ a)", "relative_intensity": 11, "raman_active": false, "kinetic_energy": "O 84%", "motion": "bends ZnO₅ groups"}, {"frequency_cm-1": 348, "symmetry": "Au", "relative_intensity": null, "raman_active": false, "kinetic_energy": "O 100%", "motion": "stretches Ho–O"}, {"frequency_cm-1": 349, "symmetry": "B2u (∥ b)", "relative_intensity": 50, "raman_active": false, "kinetic_energy": "O 94%", "motion": "stretches Zn–O antisymmetrically"}, {"frequency_cm-1": 353, "symmetry": "B3g", "relative_intensity": null, "raman_active": true, "kinetic_energy": "O 99%", "motion": "stretches Zn–O antisymmetrically"}, {"frequency_cm-1": 355, "symmetry": "B1g", "relative_intensity": null, "raman_active": true, "kinetic_energy": "O 100%", "motion": "stretches Zn–O antisymmetrically"}, {"frequency_cm-1": 356, "symmetry": "Ag", "relative_intensity": null, "raman_active": true, "kinetic_energy": "O 97%", "motion": "stretches Ho–O"}, {"frequency_cm-1": 358, "symmetry": "B1u (∥ c)", "relative_intensity": 0, "raman_active": false, "kinetic_energy": "O 98%", "motion": "bends ZnO₅ groups"}, {"frequency_cm-1": 361, "symmetry": "B2g", "relative_intensity": null, "raman_active": true, "kinetic_energy": "O 99%", "motion": "bends ZnO₅ groups"}, {"frequency_cm-1": 382, "symmetry": "B2u (∥ b)", "relative_intensity": 5, "raman_active": false, "kinetic_energy": "O 100%", "motion": "bends ZnO₅ groups"}, {"frequency_cm-1": 389, "symmetry": "B3g", "relative_intensity": null, "raman_active": true, "kinetic_energy": "O 100%", "motion": "bends ZnO₅ groups"}, {"frequency_cm-1": 390, "symmetry": "Au", "relative_intensity": null, "raman_active": false, "kinetic_energy": "O 99%", "motion": "stretches Ho–O"}, {"frequency_cm-1": 396, "symmetry": "B1g", "relative_intensity": null, "raman_active": true, "kinetic_energy": "O 99%", "motion": "bends ZnO₅ groups"}, {"frequency_cm-1": 397, "symmetry": "B3u (∥ a)", "relative_intensity": 2, "raman_active": false, "kinetic_energy": "O 98%", "motion": "bends ZnO₅ groups"}, {"frequency_cm-1": 404, "symmetry": "B1u (∥ c)", "relative_intensity": 0, "raman_active": false, "kinetic_energy": "O 98%", "motion": "stretches Ho–O"}, {"frequency_cm-1": 418, "symmetry": "Ag", "relative_intensity": null, "raman_active": true, "kinetic_energy": "O 98%", "motion": "bends ZnO₅ groups"}, {"frequency_cm-1": 429, "symmetry": "B2g", "relative_intensity": null, "raman_active": true, "kinetic_energy": "O 94%", "motion": "bends ZnO₅ groups"}, {"frequency_cm-1": 435, "symmetry": "Au", "relative_intensity": null, "raman_active": false, "kinetic_energy": "O 98%", "motion": "stretches Zn–O antisymmetrically"}, {"frequency_cm-1": 435, "symmetry": "B2u (∥ b)", "relative_intensity": 10, "raman_active": false, "kinetic_energy": "O 99%", "motion": "stretches Ho–O"}, {"frequency_cm-1": 455, "symmetry": "Ag", "relative_intensity": null, "raman_active": true, "kinetic_energy": "O 96%", "motion": "stretches Zn–O antisymmetrically"}, {"frequency_cm-1": 459, "symmetry": "B2g", "relative_intensity": null, "raman_active": true, "kinetic_energy": "O 97%", "motion": "bends ZnO₅ groups"}, {"frequency_cm-1": 460, "symmetry": "B1u (∥ c)", "relative_intensity": 14, "raman_active": false, "kinetic_energy": "O 98%", "motion": "stretches Ho–O"}, {"frequency_cm-1": 468, "symmetry": "B1g", "relative_intensity": null, "raman_active": true, "kinetic_energy": "O 98%", "motion": "stretches Zn–O antisymmetrically"}, {"frequency_cm-1": 472, "symmetry": "Ag", "relative_intensity": null, "raman_active": true, "kinetic_energy": "O 97%", "motion": "bends ZnO₅ groups"}, {"frequency_cm-1": 482, "symmetry": "B3g", "relative_intensity": null, "raman_active": true, "kinetic_energy": "O 98%", "motion": "stretches Zn–O antisymmetrically"}, {"frequency_cm-1": 490, "symmetry": "B3u (∥ a)", "relative_intensity": 2, "raman_active": false, "kinetic_energy": "O 99%", "motion": "stretches Ho–O"}, {"frequency_cm-1": 507, "symmetry": "B2g", "relative_intensity": null, "raman_active": true, "kinetic_energy": "O 95%", "motion": "stretches Zn–O antisymmetrically"}, {"frequency_cm-1": 508, "symmetry": "B1u (∥ c)", "relative_intensity": 0, "raman_active": false, "kinetic_energy": "O 96%", "motion": "bends ZnO₅ groups"}, {"frequency_cm-1": 525, "symmetry": "Ag", "relative_intensity": null, "raman_active": true, "kinetic_energy": "O 97%", "motion": "stretches Zn–O antisymmetrically"}, {"frequency_cm-1": 538, "symmetry": "B2g", "relative_intensity": null, "raman_active": true, "kinetic_energy": "O 94%", "motion": "stretches Ho–O"}, {"frequency_cm-1": 550, "symmetry": "B3u (∥ a)", "relative_intensity": 0, "raman_active": false, "kinetic_energy": "O 96%", "motion": "stretches Zn–O"}, {"frequency_cm-1": 564, "symmetry": "B3u (∥ a)", "relative_intensity": 0, "raman_active": false, "kinetic_energy": "O 99%", "motion": "bends ZnO₅ groups"}, {"frequency_cm-1": 579, "symmetry": "B2g", "relative_intensity": null, "raman_active": true, "kinetic_energy": "O 99%", "motion": "bends ZnO₅ groups"}, {"frequency_cm-1": 587, "symmetry": "B1u (∥ c)", "relative_intensity": 2, "raman_active": false, "kinetic_energy": "O 98%", "motion": "stretches Zn–O"}, {"frequency_cm-1": 592, "symmetry": "B1u (∥ c)", "relative_intensity": 2, "raman_active": false, "kinetic_energy": "O 96%", "motion": "stretches Zn–O antisymmetrically"}, {"frequency_cm-1": 593, "symmetry": "B2g", "relative_intensity": null, "raman_active": true, "kinetic_energy": "O 97%", "motion": "stretches Zn–O"}, {"frequency_cm-1": 607, "symmetry": "B3u (∥ a)", "relative_intensity": 0, "raman_active": false, "kinetic_energy": "O 99%", "motion": "stretches Zn–O"}, {"frequency_cm-1": 610, "symmetry": "Ag", "relative_intensity": null, "raman_active": true, "kinetic_energy": "O 99%", "motion": "stretches Zn–O symmetrically"}]}, "ground_state": {"method": "r²SCAN", "program": "our DFT code", "energy_above_hull_meV_per_atom": 0, "magnetic_order_without_4f_moments": "none"}, "notes_on_the_results": {"notes": ["The second strongest line, at 277 cm⁻¹, is 86% as strong as the strongest, so a small error could make them change places.", "The Born charges, as means over directions and each element's atoms, are 2.78 for Ba, 3.75 for Ho, 2.08 for Zn and −2.47 for O. A line's dipole needn't follow from the mean Born charges, since their principal values run from −3.02 to −1.93 for O."]}, "run_times": {"this_property": ["Our DFT code, r²SCAN DFPT Γ-point phonons, permittivity and Born charges with their ground state (36 atoms, 24 k-points, 96-point k-mesh for the field's response in a reduced basis): 17 min on 16 vCPUs (AMD EPYC)."]}}